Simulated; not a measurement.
{"formula": "Mn7W(PO4)12", "space_group": "P1", "property": "orbital make-up of the electronic states", "method": {"name": "r²SCAN+U (U = 1.7 eV on Mn and 3 eV on W), with Löwdin's projections of the states", "program": "our DFT code", "known_error": "In our tests on eleven compounds of Cr to Ni, VASP's U, which acts on other orbitals than our DFT code's, gave the d states 1 to 9 points more of the valence edge, in one made the lowest empty state another band's, and moved the d states' centre up by up to 0.4 eV and the anion's p down by up to 0.6 in the five where those were compared, while another choice of orbitals often changes a share by 10 to 60% of itself."}, "notes": ["Our DFT code projects the states on free atoms' orbitals, made orthogonal by Löwdin's method, and our own script averages over energy, so counts and shares are approximate.", "A shell's centre is the mean energy of the middle 80% of its filled states, over all its element's atoms, and its marks are the means around their 10% and 90% points. Its count includes its share of the bonds, so a formally empty shell has one too.", "What a shell has below the lowest energy that is counted, as in the 2s bands of N, O and F, is left out, so its count can be short.", "Energies are from the Fermi level, and states are counted down to −12 eV. A shell may have gaps between its marks, so its centre is a mean and needn't be a level. Weight in a distant band can pull a mark far out, and the centre too.", "The U lowers the filled states of the shell that it acts on and raises the empty ones, so these figures depend on its size.", "Densities of states are of both spins, and are converged to about 5%, except beside narrow peaks and in dips. Those at the Fermi level are averaged over about 0.1 eV, so beside a steep edge they take in its tail.", "The rest of the states lies in shells that aren't named, such as most elements' outer s, or in no orbital, as between the atoms. Most metals' empty p shells aren't projected on, so their neighbours' counts and shares take in part of that weight.", "These states are calculated without spin–orbit coupling, which would split W 5d.", "The remaining notes are on the crystal's structure and ground state.", "r²SCAN+U can choose the wrong magnetic order, or give one to a crystal that really has none."], "caution": "The crystal's structure or ground state is in some doubt; see the notes after the results.", "structure": {"cell": {"a": 8.159, "b": 8.399, "c": 11.45, "alpha": 89.88, "beta": 89.31, "gamma": 89.89}, "sites": [["Mn", "1a", 0, 0, 0], ["Mn", "1a", -0.0011, 0.5026, 0.2618], ["Mn", "1a", 0.0061, 0.0632, 0.492], ["Mn", "1a", 0.4994, 0.0049, 0.2623], ["Mn", "1a", 0.506, 0.5594, 0.4953], ["Mn", "1a", 0.502, 0.5019, 0.9934], ["Mn", "1a", 0.9969, 0.563, 0.7654], ["W", "1a", 0.4998, 0.0634, 0.7579], ["P", "1a", 0.1315, 0.9109, 0.7327], ["P", "1a", 0.14, 0.6465, 0.0247], ["P", "1a", 0.2158, 0.7833, 0.3677], ["P", "1a", 0.2862, 0.2831, 0.3881], ["P", "1a", 0.3527, 0.1523, 0.0313], ["P", "1a", 0.3598, 0.4308, 0.735], ["P", "1a", 0.643, 0.6456, 0.2281], ["P", "1a", 0.6453, 0.9088, 0.5132], ["P", "1a", 0.7232, 0.778, 0.8755], ["P", "1a", 0.7897, 0.2866, 0.8921], ["P", "1a", 0.8566, 0.4144, 0.5277], ["P", "1a", 0.8622, 0.1482, 0.2366], ["O", "1a", 0.021, 0.0093, 0.6545], ["O", "1a", 0.026, 0.5968, 0.9251], ["O", "1a", 0.0653, 0.7026, 0.3177], ["O", "1a", 0.0853, 0.8124, 0.0652], ["O", "1a", 0.1092, 0.9548, 0.8597], ["O", "1a", 0.1205, 0.5291, 0.1257], ["O", "1a", 0.1293, 0.7312, 0.7145], ["O", "1a", 0.1607, 0.9011, 0.462], ["O", "1a", 0.1792, 0.1045, 0.065], ["O", "1a", 0.1808, 0.4216, 0.7734], ["O", "1a", 0.1833, 0.4042, 0.3233], ["O", "1a", 0.1894, 0.2019, 0.4892], ["O", "1a", 0.3125, 0.8632, 0.2659], ["O", "1a", 0.3138, 0.9572, 0.7018], ["O", "1a", 0.3267, 0.6628, 0.4277], ["O", "1a", 0.3212, 0.6485, 0.9861], ["O", "1a", 0.3451, 0.1634, 0.2953], ["O", "1a", 0.3625, 0.3333, 0.0355], ["O", "1a", 0.3795, 0.5391, 0.6299], ["O", "1a", 0.3899, 0.1016, 0.9022], ["O", "1a", 0.4136, 0.2579, 0.6997], ["O", "1a", 0.4368, 0.3608, 0.4411], ["O", "1a", 0.4777, 0.478, 0.8314], ["O", "1a", 0.4788, 0.0616, 0.1032], ["O", "1a", 0.5245, 0.5463, 0.155], ["O", "1a", 0.5254, 0.9601, 0.4195], ["O", "1a", 0.5759, 0.8649, 0.8165], ["O", "1a", 0.5966, 0.7464, 0.5606], ["O", "1a", 0.6126, 0.0279, 0.6166], ["O", "1a", 0.6172, 0.6049, 0.3569], ["O", "1a", 0.621, 0.8263, 0.2109], ["O", "1a", 0.6557, 0.6616, 0.9649], ["O", "1a", 0.6784, 0.4508, 0.564], ["O", "1a", 0.6801, 0.3536, 0.9896], ["O", "1a", 0.6819, 0.1448, 0.2772], ["O", "1a", 0.6834, 0.1666, 0.8194], ["O", "1a", 0.8129, 0.9065, 0.9414], ["O", "1a", 0.8209, 0.6088, 0.1937], ["O", "1a", 0.8192, 0.7078, 0.7719], ["O", "1a", 0.8254, 0.918, 0.4801], ["O", "1a", 0.8456, 0.4037, 0.7992], ["O", "1a", 0.8736, 0.2326, 0.5428], ["O", "1a", 0.8805, 0.0301, 0.1363], ["O", "1a", 0.8861, 0.4606, 0.4009], ["O", "1a", 0.9106, 0.3157, 0.1963], ["O", "1a", 0.9353, 0.1999, 0.9423], ["O", "1a", 0.9743, 0.5093, 0.6048], ["O", "1a", 0.9812, 0.0995, 0.334]], "relaxed_in": "r²SCAN+U (U = 1.7 eV on Mn and 3 eV on W)", "starting_structure": "a calculated one from the Alexandria database"}, "values": {"filled_shells": {"Mn 3d": {"electrons_per_atom": 4.7, "centre_eV": -4.24, "lower_mark_eV": -6.7, "upper_mark_eV": -1.2}, "W 5d": {"electrons_per_atom": 3.0, "centre_eV": -5.71, "lower_mark_eV": -9.5, "upper_mark_eV": -2.3}, "P 3p": {"electrons_per_atom": 1.0, "centre_eV": -5.21, "lower_mark_eV": -6.9, "upper_mark_eV": -2.1}, "O 2p": {"electrons_per_atom": 5.0, "centre_eV": -3.04, "lower_mark_eV": -6.9, "upper_mark_eV": -0.5}}, "states_at_the_fermi_level_per_eV_per_atom": 0.23, "mean_states_per_eV_per_atom_in_ranges_from_the_fermi_level": {"−1.5 to 0 eV": 0.72, "−0.3 to 0 eV": 0.6, "0 to 0.3 eV": 0.1, "0 to 1.5 eV": 0.02}, "shares_at_the_fermi_level_percent": {"O 2p": 96, "Mn 3d": 3, "the rest": 1}, "states_at_the_fermi_level_per_eV_per_atom_of_its_element": {"Mn 3d": 0.059, "W 5d": 0.005, "P 3p": 0.003, "O 2p": 0.31}}, "ground_state": {"method": "r²SCAN+U", "program": "our DFT code", "energy_above_hull_meV_per_atom": 51, "magnetic_order": "ferrimagnetic", "kind_of_order_is_decided_in_this_method": false}, "notes_on_the_results": {"notes": ["Within 1.5 eV of the Fermi level the density of states, per eV and atom and averaged over about 0.1 eV, is highest (0.86) at −0.30 eV. Within 1.5 eV of the Fermi level it is lowest (0.000) at +1.05 eV.", "The remaining notes are on the crystal's structure and ground state.", "The magnetic order is undecided, since the lowest states are too close to rank with confidence.", "The electrons with a U may settle in several states, and this is the lowest that a search found in this cell.", "The ground state's Fermi level lies about 0.1 eV below a gap of about 1.7 eV, with 2 holes between them for every 68 atoms. A functional without exact exchange, or a high symmetry, can spread out a carrier that the real crystal traps.", "The crystal comes out as a metal with its U, which suits insulators: a U favours moments, and an order of charges or orbitals that would open a gap can be missed."]}, "run_times": {"this_property": ["Our DFT code, r²SCAN+U single point with density of states (68 atoms, 75 k-points, 384-point k-mesh for the density of states, spin-polarised): 1.7 h on 16 vCPUs (Intel Xeon)."]}}